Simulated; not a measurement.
{"formula": "Sr2(SeO4)F2", "space_group": "C2/c", "property": "Seebeck coefficient against doping and temperature", "of": {"carriers": "electrons"}, "method": {"name": "Boltzmann equation at a constant relaxation time, on HSE06's bands with spin–orbit coupling, as our own script fitted them to its levels and r²SCAN's", "program": "The DFT code and BoltzTraP2 26.3.1", "known_error": "In our only tests with gaps over 1 eV in r²SCAN, on three oxides and TiCoSb, whose gaps reach 2.2 eV, it fell short of all 14 measured coefficients, typically by a third."}, "notes": ["BoltzTraP2 interpolated the bands from 214 k-points that symmetry leaves distinct, and misses further points near the edges by about 1 meV.", "Each mass is that of one parabolic band with as many electrons and the same conductivity or Seebeck coefficient.", "The values without an axis are for grains of all orientations side by side. In so low a symmetry the axes are the conductivity's principal ones, which are found anew at each doping and temperature.", "While one sign of carrier conducts, the coefficient depends on how the relaxation time changes with energy, and not on its length. The second set of values has scattering in proportion to the density of states, which in doped crystals missed measurements by more, nearly always falling short, and sometimes had the wrong sign.", "The highest power factor is sought among the dopings of 10¹⁷ to 10²¹ per cm³ that give the coefficient the carriers' own sign, and leave the Fermi level within 0.5 eV of the gap.", "Doping only moves the Fermi level in the static crystal's bands, which is crude at 10²¹ per cm³. Phonon drag and polarons are left out, and whether the crystal can be so doped or so heated isn't calculated.", "The remaining notes are on the crystal's structure and ground state.", "The gap in r²SCAN is typically 20 to 30% too narrow, by our tests."], "caution": "Some of these results are doubtful; see the notes after them.", "values": {"net_doping_per_cm3": [1e+18, 1e+19, 1e+20, 1e+21], "seebeck_coefficient_microvolt_per_K": {"300 K": [-424, -232, -80, null], "600 K": [-516, -320, -142, -35], "900 K": [-570, -373, -187, -50]}, "seebeck_coefficient_with_scattering_by_density_of_states_microvolt_per_K": {"300 K": [-373, -185, -49, null], "600 K": [-462, -268, -97, 2], "900 K": [-514, -317, -134, -2]}, "seebeck_coefficient_by_axis_microvolt_per_K": {"best conducting": {"300 K": [-424, -232, -81, null], "600 K": [-518, -322, -144, -40], "900 K": [-574, -377, -192, -55]}, "second": {"300 K": [-424, -232, -80, null], "600 K": [-515, -319, -141, -38], "900 K": [-570, -372, -186, -54]}, "third": {"300 K": [-424, -231, -79, null], "600 K": [-514, -318, -139, -25], "900 K": [-566, -369, -181, -37]}}, "conductivity_over_relaxation_time_1e18_per_ohm_m_s": {"300 K": [0.047, 0.46, 4.3, null], "600 K": [0.044, 0.44, 4.2, 30], "900 K": [0.041, 0.41, 4.0, 28]}, "conductivity_over_relaxation_time_by_axis_1e18_per_ohm_m_s": {"best conducting": {"300 K": [0.05, 0.49, 4.7, null], "600 K": [0.047, 0.47, 4.5, 37], "900 K": [0.045, 0.45, 4.4, 34]}, "second": {"300 K": [0.046, 0.46, 4.3, null], "600 K": [0.044, 0.43, 4.1, 29], "900 K": [0.041, 0.41, 3.9, 27]}, "third": {"300 K": [0.044, 0.44, 4.1, null], "600 K": [0.042, 0.41, 3.9, 24], "900 K": [0.039, 0.38, 3.6, 23]}}, "fermi_level_above_the_conduction_band_bottom_eV": {"300 K": [-0.06, 0.0, 0.12, null], "600 K": [-0.18, -0.06, 0.1, 0.49], "900 K": [-0.32, -0.14, 0.07, 0.48]}, "conductivity_mass_in_electron_masses": {"300 K": [0.6, 0.61, 0.65, null], "600 K": [0.64, 0.64, 0.67, 0.95], "900 K": [0.68, 0.68, 0.71, 1.0]}, "seebeck_mass_in_electron_masses": {"300 K": [0.58, 0.58, 0.6, null], "600 K": [0.59, 0.6, 0.61, 0.59], "900 K": [0.6, 0.61, 0.61, 0.56]}, "highest_power_factor_over_relaxation_time_1e10_W_per_m_K2_s": {"300 K": 3.1, "600 K": 8.4, "900 K": 15}, "doping_at_that_power_factor_per_cm3": {"300 K": 4e+19, "600 K": 1e+20, "900 K": 2e+20}, "seebeck_coefficient_at_that_power_factor_microvolt_per_K": {"300 K": -136, "600 K": -137, "900 K": -143}, "gap_of_these_bands_eV": 6.16}, "structure": {"cell": {"a": 13.871, "b": 4.566, "c": 8.744, "beta": 109.37}, "sites": [["Sr", "8f", 0.1635, 0.0221, 0.0796], ["Se", "4e", 0, 0.4562, 0.25], ["O", "8f", 0.0017, 0.2407, 0.4024], ["O", "8f", 0.1041, 0.343, 0.8021], ["F", "8f", 0.2452, 0.463, 0.6229]], "relaxed_in": "r²SCAN", "starting_structure": "a guess, made by putting other elements into another crystal's structure, and relaxing or resizing it with learned potentials"}, "ground_state": {"method": "r²SCAN", "program": "dft", "energy_above_hull_meV_per_atom": 2, "magnetic_order": "none"}, "notes_on_the_results": {"notes": ["The bands are r²SCAN's, corrected by a fit to HSE06's own levels at 37 k-points. Near the edges the fit misses a point that is left out of it by about 2 meV, on average.", "The bands have a gap of 6.16 eV, against a gap of 4.85 eV in r²SCAN with spin–orbit coupling.", "Within 0.3 eV of their bottom, the conduction bands have minima at Γ (one valley).", "A null Seebeck coefficient at one doping is where the Fermi level would lie over 0.5 eV beyond the gap, which wasn't calculated."]}, "run_times": {"this_property": ["r²SCAN+SOC single point with band energies, 6 runs (18 atoms, 36 k-points): from 12 s (bands at 6 k-points) to 43 s (bands at 86 k-points) on 16 vCPUs (AMD EPYC), summing to 2.7 min.", "Gaussian-process model of a hybrid's correction to the bands, 3 runs: 1 to 2 s each on 4 vCPUs (Intel Xeon), summing to 5 s.", "HSE06+SOC single point with band energies, 2 runs (18 atoms, 16 k-points, light settings): 1.9 min (bands at 12 k-points) and 2.4 min (bands at 18 k-points) on 16 vCPUs (AMD EPYC).", "BoltzTraP2, band interpolation and Boltzmann transport (18 atoms, 10 bands, 214 irreducible k-points): 5 s on 4 vCPUs (Intel Xeon).", "BoltzTraP2, band interpolation and search for valleys (18 atoms, 10 bands, 214 irreducible k-points): 3 s on 4 vCPUs (Intel Xeon).", "Together these used 1.9 vCPU-hours."]}}